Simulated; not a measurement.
{"formula": "Li8Ti4O11", "space_group": "P1", "property": "spin–orbit splittings at the band edges", "method": {"name": "r²SCAN with spin–orbit coupling", "program": "dft", "known_error": "In our tests on 11 semiconductors with no atom heavier than tellurium, r²SCAN's split-off energies were typically 5% under the measured ones (in Carrier and Wei, arXiv:cond-mat/0403409), while its gaps are usually too narrow, and its spin splittings have had only one test against measurement (Sakano et al., arXiv:1205.3005)."}, "notes": ["The bands, and so the gap, were made self-consistent with spin–orbit coupling, with no atom moved.", "Coordinates of k are in the reciprocal axes of the conventional cell.", "The remaining notes are on the crystal's structure and ground state.", "In our tests on oxides, the gap in r²SCAN with a U missed measured ones by 0.5 eV on average, and was about as often too wide as too narrow."], "values": {"r²SCAN_gap_without_the_coupling_eV": 0.64, "r²SCAN_gap_with_the_coupling_eV": 0.64, "valence_top_at": "zone-boundary point k = (0, 0.5, 0)", "conduction_bottom_at": "zone-boundary point k = (0.5, 0, 0.5)", "valence_spin_splitting_meV": 0, "valence_spin_splitting_coefficient_α_eV_Å": "under 0.05", "conduction_spin_splitting_meV": 0, "conduction_spin_splitting_coefficient_α_eV_Å": "under 0.05"}, "structure": {"cell": {"a": 5.033, "b": 5.1, "c": 8.791, "alpha": 73.61, "beta": 83.7, "gamma": 80.71}, "sites": [["Li", "1a", 0, 0, 0], ["Li", "1a", -0.0026, 0.708, 0.3176], ["Li", "1a", 0.2532, 0.4555, 0.0789], ["Li", "1a", 0.4833, 0.8753, 0.1468], ["Li", "1a", 0.4949, 0.535, 0.4857], ["Li", "1a", 0.5362, 0.1949, 0.8145], ["Li", "1a", 0.748, 0.9582, 0.564], ["Li", "1a", 0.9791, 0.3992, 0.6269], ["Ti", "1a", 0.2413, 0.8067, 0.7349], ["Ti", "1a", 0.2478, 0.1165, 0.4016], ["Ti", "1a", 0.7447, 0.6226, 0.8979], ["Ti", "1a", 0.7496, 0.2902, 0.2302], ["O", "1a", 0.1112, 0.0856, 0.2018], ["O", "1a", 0.1346, 0.7698, 0.5241], ["O", "1a", 0.3441, 0.162, 0.5959], ["O", "1a", 0.3739, 0.8397, 0.9234], ["O", "1a", 0.3916, 0.4676, 0.2761], ["O", "1a", 0.5942, 0.5799, 0.7079], ["O", "1a", 0.608, 0.9469, 0.3466], ["O", "1a", 0.6561, 0.2632, 0.0225], ["O", "1a", 0.8634, 0.6404, 0.0981], ["O", "1a", 0.8798, 0.9748, 0.7813], ["O", "1a", 0.8845, 0.3301, 0.4222]], "relaxed_in": "r²SCAN+U (U = 1.4 eV on Ti)", "starting_structure": "a calculated one from the Open Quantum Materials Database"}, "ground_state": {"method": "r²SCAN+U", "program": "dft", "energy_above_hull_meV_per_atom": 40, "magnetic_order": "none"}, "notes_on_the_results": {"notes": ["Without the coupling, neither edge is a threefold level that lies clear of the other bands, so no split-off energy is given.", "Spins at the valence edge: the band's two branches lie within 1 meV of each other. Near the zone-boundary point k = (0, 0.5, 0) they have no splitting that is linear in k, or one with a coefficient under 0.05 eV Å. The fit gives about 0.012, which is too small to be resolved here.", "Spins at the conduction edge: the band's two branches lie within 1 meV of each other. Near the zone-boundary point k = (0.5, 0, 0.5) they have no splitting that is linear in k, or one with a coefficient under 0.05 eV Å. The fit gives about 0.007, which is too small to be resolved here."]}, "run_times": {"this_property": ["r²SCAN single point (23 atoms, 48 k-points): 16 s on 4 vCPUs (Intel Xeon).", "r²SCAN single point (23 atoms, 192 k-points): 28 s on 16 vCPUs (Intel Xeon).", "r²SCAN single point with band energies, 3 runs (23 atoms, 108 k-points): from 17 s (bands at 15 k-points) to 42 s (bands at 348 k-points) on 16 vCPUs (Intel Xeon), summing to 81 s.", "r²SCAN+SOC single point with band energies (23 atoms, 80 k-points, with a search for the band edges over many further k-points): 77 s on 16 vCPUs (Intel Xeon).", "Together these used 51 vCPU-minutes."]}}